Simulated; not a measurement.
{"subject": "Zn₂SnO₄ with Mo on 3.12% of the Zn sites (7.7×10²⁰ cm⁻³)", "series": ["Dopants on 3.12% of the Zn sites of Zn₂SnO₄ (7.7×10²⁰ cm⁻³)", "Mo on Zn in Zn₂SnO₄"], "host": {"name": "Zn₂SnO₄", "space_group": "P4_122", "conventional_vectors_ang": {"a": [6.133, 0.0, 0.0], "b": [0.0, 6.133, 0.0], "c": [0.0, 0.0, 8.615]}, "about": "Its lattice was relaxed beforehand in our DFT code, with r²SCAN. It's an inverse spinel with its octahedral Zn and Sn ordered.", "conduction_edge_at": "Γ", "valence_edge_at": "0.56 of the way from Γ to Z"}, "cell": {"about": "One neutral dopant in a periodic cell with the undoped lattice, so the dopants form an ordered array, all of them substitutional, with no pairs, clusters or compensating defects. It doesn't show whether so much can be dissolved, or how much of it would be active in a real sample. In particular, one neutral dopant can't form a negative DX centre by taking another's electron.", "formula": "Zn31Sn16O64Mo", "nearest_dopants_apart_ang": 12.2, "vectors_ang": [[6.133, 6.133, 8.615], [6.133, -6.133, -8.615], [-6.133, 6.133, -8.615]]}, "structure": {"method": "r²SCAN in VASP 6.6.1 (our patched build), on a k-mesh of 3×3×3, through Γ, with our own optimiser. PBEsol first relaxed 9 starts with no symmetry in a cell of 56 atoms: the dopant on each of the 2 distinct sites, and on the best one or two, with its neighbours moved out or in, with a bond broken in either of two ways, and shaken. r²SCAN then relaxed the lowest few there, each with the symmetry that it nearly had, and the best once more with no symmetry and a bond stretched. That search was repeated in a cell of 28 atoms, where free electrons cost more, and its best form, if new, was tried too. The lowest, and up to five others that might be lower at this concentration, were then relaxed in this cell. A form with less symmetry is taken only if it's lower by about 0.03 eV. In r²SCAN, a dopant whose valence differs from the replaced atom's began with a moment, and unless one is given lost it, or was lower without it. A hybrid's own relaxation, which wasn't run, might trap a carrier that this leaves free.", "known_error": "The search can miss a lower form for a dopant with two or more spare electrons. ", "site": "Zn 4a, beside 6 O", "point_group": "2", "keeps_the_site's_symmetry": true, "dopant's_move_ang": 0.07, "bonds_ang": ["O 2.094", "O 2.094", "O 2.120", "O 2.120", "O 2.147", "O 2.147"], "moment_bohr_magnetons": 3.01, "the_replaced_atom's_bonds_ang": ["O 2.049", "O 2.049", "O 2.109", "O 2.109", "O 2.211", "O 2.211"], "atoms_near_the_dopant_ang": ["Mo 0.000 0.000 0.000", "O 1.573 -1.382 -0.044", "O -1.573 -1.382 0.044", "O 0.070 0.111 -2.116", "O -0.070 0.111 2.116", "O 1.574 1.456 -0.090", "O -1.575 1.456 0.090", "Zn 1.422 -1.463 -2.188", "Zn -1.422 -1.463 2.188", "Sn 1.471 1.628 -2.198", "Sn -1.471 1.628 2.197", "Sn 3.126 -0.028 -0.015", "Sn -3.126 -0.028 0.015", "Zn -1.561 -3.036 -1.096", "Zn 1.561 -3.036 1.096", "O 2.934 0.115 -2.079", "O -2.934 0.115 2.079", "Zn 1.587 0.105 3.252", "Zn -1.587 0.105 -3.252", "Zn 1.557 3.148 1.096", "Zn -1.557 3.148 -1.096", "O -0.067 -2.998 2.198", "O 0.067 -2.998 -2.198", "O 0.069 3.099 -2.206", "O -0.069 3.099 2.206", "O 3.205 0.123 2.058", "O -3.205 0.123 -2.058"]}, "lattice_strain": {"method": "r²SCAN in VASP 6.6.1 (our patched build): the doped cell's stress, less the undoped cell's and corrected for the plane waves' cutoff and the forces left on its atoms, over the host's stiffness. This is the strain that would free the cell, to first order, averaged over the dopant's orientations. It includes the free carriers' own effect. The bands below are at the undoped lattice, and the gap's further change is the undoped host's under this strain, in r²SCAN.", "known_error": "Against measured lattices, for 17 dopants in Si, Ge, diamond, GaAs, GaSb and two oxides, the median error in the strain over the dopants' density was 0.25 Å³, or 9%, with every sign right, which passed our check. In those oxides, Nb's in SrTiO₃ was 1% too large, and Sn's in In₂O₃ 37% too small. It has no layered host.", "mean_linear_strain_percent": 0.263, "by_axis_percent": {"across c": 0.25, "along c": 0.29}, "linear_strain_over_the_dopants'_density_ang3": 3.42, "gap's_further_change_eV": -0.034}, "bands": {"method": "Each method is a self-consistent run in VASP 6.6.1 (our patched build) on the structure above, with a Gaussian smearing of 0.08 eV and no spin–orbit coupling. Our own script unfolds its orbitals by projecting them on the host's Bloch states. A doped cell's band edge is where most of the weight of the host's edge state has gone, so the dopant's own states may lie in the gap beyond it. Where the dopant splits degenerate states, an edge or valley is the mean of those that fold onto one k-point of the cell. Changes are from the same cell with no dopant, and an edge's own shift is against the mean potential at the cores of the host's atoms beyond the dopant's neighbours. A share on an atom is that of the weight within all the atoms' spheres. Carriers count as free where over half of their orbital (or 35%, if that gives a whole number of them) lies on the host's few states nearest the edge, or nearly all on its nearest dozen, and the edge itself holds some. Two filled orbitals that share one such state evenly count as one. The plane waves reach 430 eV, with the PAW files Mo_sv, O_GW, Sn_d and Zn_GW. The undoped host's Fermi surface for that many carriers comes from fine k-meshes of its primitive cell, in the same method, at 0 K, and gives the rigid bands' values. The unfolded band's shift and slope at one pair of k-points then give the values with the dopant, and those with the same carriers in a uniform background in its place. Those points lie away from the array's Bragg planes, on HSE06's surface for the nearest of 0.5, 1, 2 or 3 carriers in the cell. An ordered array also slows an orbital just by mixing in the host's states that it folds nearby, as a random alloy wouldn't. So the slope is divided by that which the same mixture of up to 14 of the nearest would have in the rigid bands. The Fermi level and the edges keep the array's repulsion between those states, except among nearly level ones, whose mean is taken. The optical mass is ne²/ε₀ωp², with ωp unscreened, so a measured plasma edge lies lower by about √ε∞. It has no enhancement by phonons. None of these functionals has the carriers' dynamical screening, which narrows a real doped crystal's gap, and only the hybrid has part of their exchange. The absorption edge is the lowest vertical transition that the carriers don't block, whether or not it's allowed, with no excitons or band tails. The band that holds no carriers is taken to shift as its edge does. The array folds host states near the conduction edge onto each other, and the dopant's self-consistent potential mixes them. The scattering potential is the root-mean-square matrix element between those that first become nearly level, about 1.11 eV from the edge and 0.63 Å⁻¹ apart, times the cell's volume. Where a second band is nearly level at the same wavevector, the mean includes the element with it too, which may be zero by symmetry. In the Born approximation the rate of scattering between them goes as its square. It isn't a mobility, and says nothing of scattering between other states. It's left out where the dopant mixes them strongly with further levels. Levels are from the doped cell's valence edge, and their ranges are over the k-points that were run. The dopant's own are the states with over a quarter of their weight on it, within the energies that were looked at.", "known_error": "The masses missed our check against measured plasma energies: for 10 pairs of host and dopant, HSE06's median error was 32%, and the meta-GGAs' 19 to 34%. In HSE06, Mo in In₂O₃ got no mass, and counts as a miss. P in Ge was within 1%, Sn in In₂O₃ about 10% too light, C in GaAs 45% too heavy, and Nb in SrTiO₃ 65% too light. Two labs' masses for Al in ZnO themselves differ by a factor of 1.8. The rise of the absorption edge, or of the Fermi level over the valence edge, missed our check: for 10 donors in oxides and GaN, HSE06's was always above the measured one, by a median of 0.24 eV, or 82%, and the meta-GGAs' by 0.23 to 0.29 eV. It had the right order in 39 of the 41 pairs of one lab's samples that differ by over 0.05 eV. The gap's narrowing by carriers missed our check: for Si in β-Ga₂O₃ and Zn in GaAs, HSE06 gave only about 12% of that inferred from measurements, and the meta-GGAs about 5%. Which of a dopant's carriers are bound, and its own levels, weren't checked against measurements, and one dopant in a cell can't be a mixture of charge states. Mo on 6.25% of In₂O₃'s In sites has no free electrons here in HSE06, though measured Mo-doped films have 2 to 5×10²⁰ cm⁻³. In our tests on F in ZnO and Al in Si, a cutoff of 620 eV with finer grids moved the meta-GGAs' change of gap, Fermi level and mass by at most 1%. For Al in 54 atoms of Si, a finer k-mesh moved HSE06's by 3%, 1% and under 1%. The array's shape matters. For 147 dopants in two shapes of cell, scaled to one concentration, r²SCAN's change of gap differed by a median of 0.012 eV (28% of it), and for one in ten by over 0.04 eV, or more than its own size. Between two shapes of cell, for 120 donors and acceptors in r²SCAN, the dopant's effect on the Fermi level differed by a median of 0.006 eV (2% of its depth), and for one in ten by over 0.04 eV (9%). Its effect on the mass differed by under 4% of the mass for nine in ten. ", "r²SCAN, a meta-GGA": {"k_mesh": "3×3×3, through Γ", "spin": "It was started with a moment, and the array's moments are all parallel. An edge's level is the two spins' mean.", "outcome": "Each dopant gives 1 free electron to the host's conduction band, or 7.7×10²⁰ cm⁻³.", "moment_bohr_magnetons": {"cell": 3.01, "in_the_dopant's_sphere": 2.5, "in_its_neighbours'": 0.13}, "undoped_gap_eV": 2.006, "gap_change_eV": 0.02, "conduction_edge": {"shift_eV": -0.006, "weight_kept_percent": 97, "on_the_dopant_percent": 1.7, "minority_spin_over_majority_eV": 0.007}, "valence_edge": {"shift_eV": -0.026, "weight_kept_percent": 89, "on_the_dopant_percent": 0.1, "minority_spin_over_majority_eV": 0.006}, "free_electrons": {"with_the_dopant": {"fermi_level_above_the_conduction_edge_eV": 0.948, "fermi_level_above_the_valence_edge_eV": 2.974, "absorption_edge's_rise_eV": 0.957, "optical_mass_in_electron_masses": 0.406, "unscreened_plasma_energy_eV": 1.62}, "undoped_in_a_uniform_background": {"gap_change_eV": -0.01, "fermi_level_above_the_conduction_edge_eV": 0.969, "absorption_edge's_rise_eV": 0.952, "optical_mass_in_electron_masses": 0.398, "unscreened_plasma_energy_eV": 1.64}, "undoped_with_rigid_bands": {"fermi_level_above_the_conduction_edge_eV": 0.966, "absorption_edge's_rise_eV": 0.959, "optical_mass_in_electron_masses": 0.399, "optical_mass_by_axis": {"across c": 0.396, "along c": 0.403}, "unscreened_plasma_energy_eV": 1.63, "states_at_the_fermi_level_per_eV_cm3": 1.5e+21}, "rigid_bands'_change_with_spin_orbit_coupling": {"fermi_level's_depth_eV": 0.0, "optical_mass_percent": 0}}, "band_at_the_fermi_surface": {"slope_over_the_undoped_band's": 0.98, "with_only_the_seven_nearest_put_down_to_the_array": 0.98, "with_the_array's_own_slowing": 0.98, "weight_kept_percent": 99, "on_the_dopant_percent": 0.7, "mostly_in_its_shell": "d", "on_the_replaced_atom_when_undoped_percent": 0.6}, "scattering_potential_for_electrons_eV_ang3": 16.0, "impurity_bands_in_the_gap": [{"spin": "majority", "mean_eV": 1.74, "range_eV": [1.55, 1.88], "filled_percent": 100, "on_the_dopant_percent": 79, "on_its_neighbours_percent": 13, "can_hold_electrons": 3}], "dopant's_own_levels": [{"shell": "d", "lies": "in the gap", "spin": "majority", "mean_eV": 1.74, "range_eV": [1.55, 1.88], "filled_percent": 100, "on_the_dopant_percent": 79}, {"shell": "d", "lies": "in the conduction band", "spin": "minority", "mean_eV": 4.65, "range_eV": [4.24, 5.01], "filled_percent": 0, "on_the_dopant_percent": 56}], "energies_looked_at_eV": [-1.2, 5.5]}, "TASK, a meta-GGA made for band gaps": {"k_mesh": "3×3×3, through Γ", "spin": "It was started with a moment, and the array's moments are all parallel. An edge's level is the two spins' mean.", "outcome": "Each dopant gives 1 free electron to the host's conduction band, or 7.7×10²⁰ cm⁻³.", "moment_bohr_magnetons": {"cell": 3.03, "in_the_dopant's_sphere": 2.64, "in_its_neighbours'": -0.02}, "undoped_gap_eV": 2.894, "gap_change_eV": -0.002, "conduction_edge": {"shift_eV": -0.034, "weight_kept_percent": 99, "on_the_dopant_percent": 0.7, "minority_spin_over_majority_eV": 0.025}, "valence_edge": {"shift_eV": -0.033, "weight_kept_percent": 90, "on_the_dopant_percent": 0.1, "minority_spin_over_majority_eV": 0.016}, "free_electrons": {"with_the_dopant": {"fermi_level_above_the_conduction_edge_eV": 0.874, "fermi_level_above_the_valence_edge_eV": 3.766, "absorption_edge's_rise_eV": 0.855, "optical_mass_in_electron_masses": 0.423, "unscreened_plasma_energy_eV": 1.59}, "undoped_in_a_uniform_background": {"gap_change_eV": -0.028, "fermi_level_above_the_conduction_edge_eV": 0.893, "absorption_edge's_rise_eV": 0.855, "optical_mass_in_electron_masses": 0.414, "unscreened_plasma_energy_eV": 1.6}, "undoped_with_rigid_bands": {"fermi_level_above_the_conduction_edge_eV": 0.888, "absorption_edge's_rise_eV": 0.878, "optical_mass_in_electron_masses": 0.416, "optical_mass_by_axis": {"across c": 0.414, "along c": 0.421}, "unscreened_plasma_energy_eV": 1.6, "states_at_the_fermi_level_per_eV_cm3": 1.6e+21}}, "band_at_the_fermi_surface": {"slope_over_the_undoped_band's": 0.98, "with_only_the_seven_nearest_put_down_to_the_array": 0.98, "with_the_array's_own_slowing": 0.98, "weight_kept_percent": 99, "on_the_dopant_percent": 0.7, "mostly_in_its_shell": "d", "on_the_replaced_atom_when_undoped_percent": 0.5}, "scattering_potential_for_electrons_eV_ang3": 23.0, "impurity_bands_in_the_gap": [{"spin": "majority", "mean_eV": 1.78, "range_eV": [1.6, 1.91], "filled_percent": 100, "on_the_dopant_percent": 78, "on_its_neighbours_percent": 13, "can_hold_electrons": 3}], "dopant's_own_levels": [{"shell": "d", "lies": "in the gap", "spin": "majority", "mean_eV": 1.78, "range_eV": [1.6, 1.91], "filled_percent": 100, "on_the_dopant_percent": 78}, {"shell": "d", "lies": "in the conduction band", "spin": "minority", "mean_eV": 5.38, "range_eV": [4.97, 5.78], "filled_percent": 0, "on_the_dopant_percent": 57}, {"shell": "d", "lies": "in the conduction band", "spin": "majority", "mean_eV": 5.79, "range_eV": [5.59, 6.04], "filled_percent": 0, "on_the_dopant_percent": 38}], "energies_looked_at_eV": [-1.2, 6.4]}, "LAK, a meta-GGA made for gaps and bonding": {"k_mesh": "3×3×3, through Γ", "spin": "It was started with a moment, and the array's moments are all parallel. An edge's level is the two spins' mean.", "outcome": "Each dopant gives 1 free electron to the host's conduction band, or 7.7×10²⁰ cm⁻³.", "moment_bohr_magnetons": {"cell": 3.02, "in_the_dopant's_sphere": 2.53, "in_its_neighbours'": 0.14}, "undoped_gap_eV": 2.267, "gap_change_eV": 0.022, "conduction_edge": {"shift_eV": -0.003, "weight_kept_percent": 99, "on_the_dopant_percent": 0.8, "minority_spin_over_majority_eV": 0.013}, "valence_edge": {"shift_eV": -0.025, "weight_kept_percent": 88, "on_the_dopant_percent": 0.1, "minority_spin_over_majority_eV": 0.006}, "free_electrons": {"with_the_dopant": {"fermi_level_above_the_conduction_edge_eV": 0.928, "fermi_level_above_the_valence_edge_eV": 3.217, "absorption_edge's_rise_eV": 0.94, "optical_mass_in_electron_masses": 0.407, "unscreened_plasma_energy_eV": 1.62}, "undoped_in_a_uniform_background": {"gap_change_eV": -0.004, "fermi_level_above_the_conduction_edge_eV": 0.947, "absorption_edge's_rise_eV": 0.937, "optical_mass_in_electron_masses": 0.399, "unscreened_plasma_energy_eV": 1.63}, "undoped_with_rigid_bands": {"fermi_level_above_the_conduction_edge_eV": 0.945, "absorption_edge's_rise_eV": 0.939, "optical_mass_in_electron_masses": 0.399, "optical_mass_by_axis": {"across c": 0.398, "along c": 0.403}, "unscreened_plasma_energy_eV": 1.63, "states_at_the_fermi_level_per_eV_cm3": 1.5e+21}}, "band_at_the_fermi_surface": {"slope_over_the_undoped_band's": 0.98, "with_only_the_seven_nearest_put_down_to_the_array": 0.98, "with_the_array's_own_slowing": 0.98, "weight_kept_percent": 99, "on_the_dopant_percent": 0.6, "mostly_in_its_shell": "d", "on_the_replaced_atom_when_undoped_percent": 0.6}, "scattering_potential_for_electrons_eV_ang3": 16.0, "impurity_bands_in_the_gap": [{"spin": "majority", "mean_eV": 1.61, "range_eV": [1.43, 1.75], "filled_percent": 100, "on_the_dopant_percent": 78, "on_its_neighbours_percent": 13, "can_hold_electrons": 3}], "dopant's_own_levels": [{"shell": "d", "lies": "in the gap", "spin": "majority", "mean_eV": 1.61, "range_eV": [1.43, 1.75], "filled_percent": 100, "on_the_dopant_percent": 78}, {"shell": "d", "lies": "in the conduction band", "spin": "minority", "mean_eV": 4.86, "range_eV": [4.47, 5.15], "filled_percent": 0, "on_the_dopant_percent": 59}], "energies_looked_at_eV": [-1.2, 5.8]}, "no_result": {"HSE06": "It wasn't run in this cell."}, "agreement": "The methods agree on the number of free carriers. At the undoped lattice the gap widens in r²SCAN and LAK, and changes by no more than 0.01 eV in TASK. Against the rigid bands', the optical mass changes by no more than 8% in r²SCAN, TASK and LAK."}, "run_times": ["PBEsol relaxation of a doped cell in VASP, 18 runs (28 to 56 atoms): 60 to 5,163 s each on 8 vCPUs (AMD EPYC, Intel Xeon).", "r²SCAN relaxation of a doped cell in VASP, 5 runs (28 to 112 atoms): 1,819 to 13,095 s each on 32 vCPUs (AMD EPYC, Intel Xeon).", "r²SCAN relaxation of a doped cell in VASP, 4 runs (28 atoms): 456 to 2,593 s each on 16 vCPUs (AMD EPYC, Intel Xeon).", "r²SCAN bands of the doped cell in VASP (112 atoms): 4,669 s on 32 vCPUs (Intel Xeon).", "r²SCAN bands of the undoped cell in VASP (112 atoms): 1,622 s on 32 vCPUs (AMD EPYC).", "r²SCAN bands of the undoped cell with carriers in a uniform background in VASP (112 atoms): 1,968 s on 32 vCPUs (AMD EPYC).", "TASK bands of the doped cell in VASP (112 atoms): 2,838 s on 32 vCPUs (AMD EPYC).", "TASK bands of the undoped cell in VASP (112 atoms): 1,733 s on 32 vCPUs (Intel Xeon).", "TASK bands of the undoped cell with carriers in a uniform background in VASP (112 atoms): 1,496 s on 32 vCPUs (Intel Xeon).", "LAK bands of the doped cell in VASP (112 atoms): 3,643 s on 32 vCPUs (Intel Xeon).", "LAK bands of the undoped cell in VASP (112 atoms): 1,839 s on 32 vCPUs (AMD EPYC).", "LAK bands of the undoped cell with carriers in a uniform background in VASP (112 atoms): 2,019 s on 32 vCPUs (AMD EPYC).", "r²SCAN stress of the doped cell in VASP (112 atoms): 6,626 s on 32 vCPUs (Intel Xeon).", "r²SCAN stress of the undoped cell in VASP (112 atoms): 1,840 s on 32 vCPUs (Intel Xeon)."]}